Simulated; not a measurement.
{"formula": "CaCuSiO4·H2O", "space_group": "P2_1/c", "property": "effective masses", "method": {"name": "r²SCAN without spin–orbit coupling or phonons, as the bare bands' conductivity masses, averaged over each edge's carriers at 300 K", "program": "The DFT code and BoltzTraP2 26.3.1", "known_error": "We have no test on magnets or on bands as narrow as its electrons' and holes', whose masses depend strongly on the functional, and whose real carriers often hop as small polarons."}, "notes": ["A carrier's mass is the harmonic mean over directions.", "The distance to the next band is the least at one k-point, among the states within 0.1 eV of the edge.", "The moments are held in their order, which a real crystal may have lost at 300 K. Another order, even of nearly the same energy, can halve or double a heavy mass.", "Values are capped at 50 mₑ. A heavier mass is only rough, and the interpolation's noise can make it far too light.", "The remaining notes are on the crystal's structure and ground state.", "r²SCAN can choose the wrong magnetic order, or give one to a crystal that really has none."], "caution": "Some of these results are doubtful; see the notes after them.", "values": {"electron_mass_mₑ": 20, "electron_masses_by_direction_mₑ": {"at 13° from [101]": 7.9, "at 16° from [10−1]": 41, "along b": "over 50"}, "electron_density_of_states_mass_mₑ": 13, "effective_density_of_conduction_states_at_300_K_per_cm3": 1.2e+21, "distance_to_the_next_conduction_band_of_its_spin_eV": 0.0, "hole_mass_mₑ": 22, "hole_masses_by_direction_mₑ": {"at 13° from [10−1]": 14, "at 9° from [101]": 29, "along b": 38}, "hole_density_of_states_mass_mₑ": 9.4, "effective_density_of_valence_states_at_300_K_per_cm3": 7.3e+20, "distance_to_the_next_valence_band_of_its_spin_eV": 0.0}, "structure": {"cell": {"a": 5.023, "b": 16.06, "c": 5.341, "beta": 102.8}, "sites": [["Ca", "4e", 0.1512, 0.1766, 0.3464], ["Cu", "2a", 0, 0, 0], ["Cu", "2d", 0.5, 0, 0.5], ["H", "4e", 0.1492, 0.6683, 0.7327], ["H", "4e", 0.3262, 0.7389, 0.9074], ["Si", "4e", 0.4812, 0.1115, 0.9708], ["O", "4e", 0.1444, 0.709, 0.8693], ["O", "4e", 0.1856, 0.6032, 0.4628], ["O", "4e", 0.3433, 0.0537, 0.1682], ["O", "4e", 0.3491, 0.0862, 0.6735], ["O", "4e", 0.3998, 0.2061, 0.029]], "relaxed_in": "r²SCAN", "starting_structure": "a measured one from the Crystallography Open Database"}, "ground_state": {"method": "r²SCAN", "program": "dft", "energy_above_hull_meV_per_atom": 3, "magnetic_order": "antiferromagnetic"}, "notes_on_the_results": {"notes": ["Electrons: 7.91 mₑ at 13° from [101], 41.3 at 16° from [10−1] and 570 along b, with a harmonic mean of 19.7. Their density-of-states mass, with all bands and valleys, is 12.8 mₑ. Two bands of one spin meet at the edge.", "The gap of these bands, 1.81 eV, is well under HSE06's, 4.18, but HSE06 can overstate the gaps of such compounds, so either may be the nearer.", "The magnetic cell is twice as large as the crystal's primitive cell. That folds the bands, so the next band can be the same one, brought from another wavevector.", "The remaining notes are on the crystal's structure and ground state.", "Without a U, the gap in r²SCAN of a compound with moments on an open d shell can be several times too narrow."]}, "run_times": {"this_property": ["r²SCAN single point with band energies, 6 runs (80 atoms, 48 k-points, spin-polarised): from 2.7 min (bands at 24 k-points) to 11 min (bands at 160 k-points) on 16 vCPUs (AMD EPYC), summing to 51 min.", "BoltzTraP2, band interpolation and Boltzmann transport (80 atoms, 16 bands, 117 irreducible k-points): 3 s on 4 vCPUs (Intel Xeon).", "Together these used 13 vCPU-hours."]}}